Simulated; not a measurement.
{"series": "V through openings in monolayer 1H-WSe₂", "what_changes": "the opening", "about": "These values are gathered from the members' own records, and the series may have further members that aren't given here. A pair of members is compared in the methods that have both. The methods disagree on it if two put it in opposite orders, each by more than any stated margin, and it's otherwise too close to tell if one is within that margin. Signs are counted likewise. A percentage is null where the mean size is within the margin. Agreement between methods doesn't show that they're right.", "quantities": [{"quantity": "the barrier for one neutral atom to pass through, from where it lands on the upper face (0 where it falls into the opening; a low one can hide a deep trap, as it leaves out the energy to get away), in eV", "methods_and_checks": ["Plane-wave PAW DFT in our DFT code, on a neutral, free-standing sheet. r²SCAN+rVV10 (in TaS₂ and NbS₂, rev-vdW-DF2) relaxed the minima and paths, which the learned potential PET-MAD-S 1.6 proposed, and the other functionals are single points at its structures. The barriers are unchecked, as we found no measured one for a metal's passage through a known opening. Against related measurements, mostly on supported sheets or bulk crystals, r²SCAN+rVV10 missed two of our marks. Taking a top under the free atom's energy plus 0.3 eV as passable, it gave 4 of 5 reported outcomes (3 of them inferred with DFT's help), but not the only one that was blocked, Au at bilayer silica. For K on graphene it gave a binding 46% (0.46 eV) stronger, and a height just over 7% lower, than those on graphite, against marks of 25% and 7%. It met our marks on 6 bond lengths in graphene's holes (1.2% off on average; 4 are EXAFS fits of N-doped carbon powders) and on adatoms' sites and magnetism (5 of 6 right, but not Co's site). The search can miss a lower path or minimum. A second one, with other random starts and twice the effort, moved 5 of 58 random cases' barriers by over 0.1 eV: one down by 0.4 eV (53%), and four up by 8 to 14%. Another learned potential led DFT to a barrier over 0.1 eV lower in 2 of 27 (by 4 to 5%), and to such a deeper minimum in 1 of 28 (by 7% of its binding). Cells about twice as large moved 10 barriers by 0.05 eV on average (1.5% of their mean, but 45% of the smallest), and their binding energies by up to 7%, though the cases that depend most on the k-mesh weren't among them. In 4 cases VASP, on the same structures, differed by up to 0.02 eV in the barrier (at most 8%) and up to 0.13 eV in the binding energy (29% of that one)."], "members": [{"member": "O in place of one Se of the upper face", "note": "On the way from below the atom meets a trap, out of which it has to climb about 2.0 eV in r²SCAN+rVV10, more than the barrier from that side. In r²SCAN+rVV10 the cell's moment is 5 μB at the upper landing and 1 at the top, so the barrier assumes that the spin changes freely on the way. The path crosses the sheet about 3.4 Å from the defect's middle, and so beside the opening.", "r²SCAN+rVV10": 1.83, "HSE06+rVV10": 2.08, "rev-vdW-DF2": 1.27, "RPBE": 1.31}, {"member": "no defect", "note": "A trap lies on the path, out of which the atom has to climb about 1.9 eV in r²SCAN+rVV10, more than the barrier from above. In r²SCAN+rVV10 the cell's moment is 5 μB at the upper landing and 3 at the top, so the barrier assumes that the spin changes freely on the way. The top is a crossing of two electronic states, and not a smooth saddle. Other functionals would put that crossing elsewhere, so their single points there are probably too low.", "r²SCAN+rVV10": 1.41, "HSE06+rVV10": 1.52, "rev-vdW-DF2": 1.1, "RPBE": 1.2}, {"member": "one Se vacancy in the upper face", "note": "On the way from below the atom meets a trap, out of which it has to climb about 1.7 eV in r²SCAN+rVV10, more than the barrier from that side.", "r²SCAN+rVV10": 2.97, "HSE06+rVV10": 3.3, "rev-vdW-DF2": 2.66, "RPBE": 2.89}, {"member": "one W vacancy", "note": "A trap lies on the path, out of which the atom has to climb about 6.0 eV in r²SCAN+rVV10, more than the barrier from above. On the way from below the atom meets a trap, out of which it has to climb about 6.0 eV in r²SCAN+rVV10, more than the barrier from that side. A negative barrier means that those single points put the top's structure under the landing's, so that they show no barrier at that structure. In r²SCAN+rVV10 the opening holds the atom 9.2 eV more tightly than the perfect sheet does, so getting away costs more than passing.", "r²SCAN+rVV10": 0.07, "HSE06+rVV10": 0.03, "rev-vdW-DF2": -0.04, "RPBE": 0.01}, {"member": "two Se vacancies, one in each face and as close as they can be", "r²SCAN+rVV10": 1.98, "HSE06+rVV10": 2.28, "rev-vdW-DF2": 1.73, "RPBE": 1.97}, {"member": "two neighbouring Se vacancies in the upper face", "r²SCAN+rVV10": 2.81, "HSE06+rVV10": 3.1, "rev-vdW-DF2": 2.64, "RPBE": 2.71}, {"member": "a vacancy of one W and three of its Se neighbours (cut from the upper face)", "note": "From above the atom relaxes as far as it does from below, so no barrier was found on the way in. What holds it back is the depth of its minimum. From below, another drop stopped further out, at a height of -3.2 Å and 3.6 eV higher in r²SCAN+rVV10, and the hop in from there wasn't climbed. In r²SCAN+rVV10 the opening holds the atom 4.3 eV more tightly than the perfect sheet does, so getting away costs more than passing.", "r²SCAN+rVV10": 0.0}, {"member": "two neighbouring empty Se columns", "note": "In r²SCAN+rVV10 the opening holds the atom 2.7 eV more tightly than the perfect sheet does, so getting away costs more than passing.", "r²SCAN+rVV10": 1.08, "HSE06+rVV10": 1.19, "rev-vdW-DF2": 1.02, "RPBE": 1.14}]}, {"quantity": "the atom's binding energy in the deepest minimum that was found at the opening with the sheet's atoms in their places, from the free atom (positive where it binds), in eV", "methods_and_checks": ["Plane-wave PAW DFT in our DFT code, on a neutral, free-standing sheet. r²SCAN+rVV10 (in TaS₂ and NbS₂, rev-vdW-DF2) relaxed the minima and paths, which the learned potential PET-MAD-S 1.6 proposed, and the other functionals are single points at its structures. The barriers are unchecked, as we found no measured one for a metal's passage through a known opening. Against related measurements, mostly on supported sheets or bulk crystals, r²SCAN+rVV10 missed two of our marks. Taking a top under the free atom's energy plus 0.3 eV as passable, it gave 4 of 5 reported outcomes (3 of them inferred with DFT's help), but not the only one that was blocked, Au at bilayer silica. For K on graphene it gave a binding 46% (0.46 eV) stronger, and a height just over 7% lower, than those on graphite, against marks of 25% and 7%. It met our marks on 6 bond lengths in graphene's holes (1.2% off on average; 4 are EXAFS fits of N-doped carbon powders) and on adatoms' sites and magnetism (5 of 6 right, but not Co's site). The search can miss a lower path or minimum. A second one, with other random starts and twice the effort, moved 5 of 58 random cases' barriers by over 0.1 eV: one down by 0.4 eV (53%), and four up by 8 to 14%. Another learned potential led DFT to a barrier over 0.1 eV lower in 2 of 27 (by 4 to 5%), and to such a deeper minimum in 1 of 28 (by 7% of its binding). Cells about twice as large moved 10 barriers by 0.05 eV on average (1.5% of their mean, but 45% of the smallest), and their binding energies by up to 7%, though the cases that depend most on the k-mesh weren't among them. In 4 cases VASP, on the same structures, differed by up to 0.02 eV in the barrier (at most 8%) and up to 0.13 eV in the binding energy (29% of that one)."], "members": [{"member": "O in place of one Se of the upper face", "note": "In r²SCAN+rVV10 a minimum with an atom of the sheet out of its place lies 0.61 eV deeper. The path crosses the sheet about 3.4 Å from the defect's middle, and so beside the opening.", "r²SCAN+rVV10": 2.11, "HSE06+rVV10": 1.99, "rev-vdW-DF2": 2.34, "RPBE": 1.55}, {"member": "no defect", "note": "In r²SCAN+rVV10 a minimum with an atom of the sheet out of its place lies 0.51 eV deeper. The top is a crossing of two electronic states, and not a smooth saddle. Other functionals would put that crossing elsewhere, so their single points there are probably too low.", "r²SCAN+rVV10": 1.59, "HSE06+rVV10": 1.25, "rev-vdW-DF2": 2.09, "RPBE": 1.06}, {"member": "one Se vacancy in the upper face", "r²SCAN+rVV10": 3.91, "HSE06+rVV10": 3.7, "rev-vdW-DF2": 4.16, "RPBE": 3.42}, {"member": "one W vacancy", "r²SCAN+rVV10": 10.72, "HSE06+rVV10": 10.43, "rev-vdW-DF2": 11.0, "RPBE": 10.15}, {"member": "two Se vacancies, one in each face and as close as they can be", "r²SCAN+rVV10": 3.46, "HSE06+rVV10": 3.22, "rev-vdW-DF2": 3.81, "RPBE": 3.06}, {"member": "two neighbouring Se vacancies in the upper face", "r²SCAN+rVV10": 4.13, "HSE06+rVV10": 3.82, "rev-vdW-DF2": 4.48, "RPBE": 3.74}, {"member": "a vacancy of one W and three of its Se neighbours (cut from the upper face)", "r²SCAN+rVV10": 5.87, "HSE06+rVV10": 5.31, "rev-vdW-DF2": 6.45, "RPBE": 5.86}, {"member": "two neighbouring empty Se columns", "r²SCAN+rVV10": 4.28, "HSE06+rVV10": 3.89, "rev-vdW-DF2": 4.71, "RPBE": 3.86}]}]}